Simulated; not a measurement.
{"formula": "BaCuAuP", "space_group": "P4/nmm", "property": "Mössbauer parameters", "of": {"nucleus": "197Au"}, "method": {"name": "r²SCAN", "program": "dft", "known_error": "Those of linear gold(I) were 11 to 38% too small, and those of square-planar gold(III) up to 1.9 mm/s off, most of all where the measured one is near zero."}, "notes": ["Spin–orbit coupling is left out, which can move the gradients at and beside Au. In our tests it moved some heavy elements' by next to nothing, and Bi's in Bi₂Se₃ by over half.", "The line was fitted to shifts from −1.47 to +2.45 mm/s, so one outside that range may be further off."], "structure": {"origin_choice": 2, "cell": {"a": 3.961, "c": 11.404}, "sites": [["Ba", "2c", 0.25, 0.25, 0.2521], ["Cu", "2a", 0.75, 0.25, 0], ["Au", "2b", 0.75, 0.25, 0.5], ["P", "2c", 0.25, 0.25, 0.8863]], "relaxed_in": "r²SCAN", "starting_structure": "a calculated one from the Alexandria database"}, "values": {"sites": {"Au": {"isomer_shift_mm_per_s": null, "quadrupole_splitting_mm_per_s": 4.49, "Vzz_1e21_V_per_m2": 42.3, "asymmetry": 0, "Vzz_axis": "along c"}}}, "ground_state": {"method": "r²SCAN", "program": "dft", "energy_above_hull_meV_per_atom": 96, "magnetic_order": "none"}, "notes_on_the_results": {"notes": ["The parameters are for atoms at rest. Velocities are for the γ ray of 77.3 keV. The splitting has the sign of eQVzz, for the ground level's tabulated quadrupole moment Q of +547 mb (Stone, IAEA, INDC(NDS)-0833, 2021).", "At Au the isomer shift comes out as +4.02 mm/s.", "By Löwdin's projections in the DFT code, Au's d orbitals hold 9.73 electrons, and dxy + dx²−y² − (dxz + dyz)/2 − dz² is −0.01, with z along the axis of Vzz. These counts move charge from anions to cations, so they compare only between sites with like neighbours, and to about 0.03 electron. A positive imbalance makes Vzz more positive, but uneven p orbitals, which aren't counted, often outweigh it.", "The isomer shift is against a source in Pt, from the density at the nucleus by a straight line that is fitted to the measured shifts of 12 sites. It misses those by nearly a fifth of their range, so the shift isn't given as a value."]}, "run_times": {"this_property": ["r²SCAN single point with electric field gradients (8 atoms, 2,250 k-points): 1.9 min on 4 vCPUs (Intel Xeon).", "r²SCAN single point with electric field gradients on a coarser k-mesh as a check (8 atoms, 1,024 k-points): 31 s on 4 vCPUs (Intel Xeon).", "r²SCAN single point (8 atoms, 486 k-points): 27 s on 4 vCPUs (Intel Xeon).", "Together these used 12 vCPU-minutes."]}}